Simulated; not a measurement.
{"formula": "ScZr2Al2", "space_group": "P4/mbm", "property": "relaxed structure and formation energy", "method": {"name": "r²SCAN", "program": "dft", "known_error": "On alloys and other crystals with few anions or none in our tests, it missed measured formation enthalpies by 0.05 eV per atom and volumes by 1.5% on average. Its competing phases and elements may have used any of our builds. Put on one zero, their energies agreed within 0.13 meV per atom in nine of ten, but about one magnetic run in fifty ended in another state."}, "notes": ["A learned potential took the relaxation's first steps, and DFT finished it. No distortion of lower symmetry was looked for, except any that an order of spins or orbitals brings, so the crystal may be unstable against one.", "The hull is built from a list of measured and predicted phases of these elements, in the same method. Most of those were relaxed by a learned potential and then loosely by DFT, which in a few left the potential's cell as it was.", "In our tests the cohesive energies of 22 transition metals missed by 0.4 eV per atom on average, and a compound carries its elements' errors in proportion.", "The states at the Fermi level are averaged over about 0.1 eV.", "The formation energy is relative to hcp Sc (ferromagnetic in r²SCAN, unlike the real metal; the moments lower that metal by about 40 meV per Sc atom), ω-Zr (lower in r²SCAN than its usual form) and fcc Al.", "Our list of phases has no other structure of this formula, so none was compared."], "caution": "Some of these results are doubtful; see the notes after them.", "structure": {"cell": {"a": 7.689, "c": 3.518}, "sites": [["Sc", "2a", 0, 0, 0], ["Zr", "4h", 0.1758, 0.6758, 0.5], ["Al", "4g", 0.3788, 0.8788, 0]], "relaxed_in": "r²SCAN", "before_relaxation": {"source": "a calculated one from the Alexandria database", "space_group": "P4/mbm", "cell": {"a": 7.691, "c": 3.521}, "sites": [["Sc", "2a", 0, 0, 0], ["Zr", "4h", 0.1761, 0.6761, 0.5], ["Al", "4g", 0.3791, 0.8791, 0]]}}, "values": {"formation_energy_eV_per_atom": -0.41, "energy_above_hull_meV_per_atom": 61, "cohesive_energy_eV_per_atom": 4.93, "band_gap_eV": 0.0, "states_at_fermi_level_per_eV_per_atom": 1.09, "unenhanced_sommerfeld_coefficient_mJ_per_K2_per_mol_of_atoms": 2.56, "density_g_per_cm3": 4.49, "volume_Å3_per_atom": 20.8, "magnetic_order": "ferromagnetic", "kind_of_order_is_decided_in_this_method": false, "net_moment_μB_per_formula_unit": 0.61, "dimensions_of_bonding": 3, "is_polar": false, "nearest_neighbours_Å": {"Al–Al": 2.64, "Zr–Al": 2.82, "Sc–Al": 3.06}, "neighbours": {"Sc": "4 Al at 3.06 Å, 8 Zr at 3.34 Å and 2 Sc at 3.52 Å", "Zr": "6 Al (2 at 2.82 and 4 at 2.91 Å), 4 Sc at 3.34 Å and 2 Zr at 3.52 Å", "Al": "1 Al at 2.64 Å, 6 Zr (2 at 2.82 and 4 at 2.91 Å) and 2 Sc at 3.06 Å"}, "lowest_mixture_of_other_formulas": [{"formula": "Zr4Al3", "space_group": "P6/mmm", "share_of_atoms": 0.7, "formation_energy_eV_per_atom": -0.512, "structure_is_from": "the Materials Project"}, {"formula": "Sc2Al", "space_group": "P6_3/mmc", "share_of_atoms": 0.3, "formation_energy_eV_per_atom": -0.376, "structure_is_from": "the Materials Project"}], "energy_above_that_mixture_meV_per_atom": 61}, "notes_on_the_results": {"notes": ["The magnetic order is undecided, since the lowest states are too close to rank with confidence. DFT often gives a metal weak moments that the real one lacks, so this one's may not be real."]}, "run_times": {"relaxation_and_ground_state": ["The learned potential PET-MAD, first guess at the structure, which DFT may not use (10 atoms): 13 s on 4 vCPUs (AMD EPYC).", "r²SCAN single point, 13 runs (10 atoms): from 4 s (160 k-points, light settings) to 32 s (160 k-points, spin-polarised, light settings) on 4 vCPUs, summing to 2.8 min.", "r²SCAN single point, 12 runs (spin-polarised): from 8 s (20 atoms, 96 k-points, light settings) to 39 s (10 atoms, 160 k-points, light settings) on 16 vCPUs, summing to 3.3 min.", "r²SCAN relaxation, 4 runs (10 atoms): from 19 s (448 k-points, 4 steps) to 30 s (448 k-points, spin-polarised, 4 steps) on 16 vCPUs (Intel Xeon), summing to 92 s.", "r²SCAN single point with band energies (10 atoms, 448 k-points, bands at 128 k-points, spin-polarised): 40 s on 16 vCPUs (Intel Xeon).", "Together these used 1.7 vCPU-hours."]}}